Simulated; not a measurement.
{"formula": "Sc2IrPtGa4", "space_group": "Amm2", "property": "electric field gradients and quadrupole couplings", "method": {"name": "r²SCAN", "program": "dft", "known_error": "These runs use's own PAW data, which differ from the ground state's."}, "notes": ["The gradients are for atoms at rest. Vzz is the tensor's principal value of largest size. A coupling is the size of eQVzz/h, for the isotope's tabulated quadrupole moment Q (Stone, IAEA, INDC(NDS)-0833, 2021). A site's number counts its element's sites in the structure's order.", "Spin–orbit coupling is left out, which can move the gradients at and beside Ir and Pt. In our tests it moved some heavy elements' by next to nothing, and Bi's in Bi₂Se₃ by over half.", "We haven't compared a gradient at Pt with measurement, so the known error doesn't cover it."], "caution": "Some of these results are doubtful; see the notes after them.", "values": {"sites": {"Sc1": {"Vzz_1e21_V_per_m2": -4.38, "asymmetry": 0.88, "isotope": "45Sc", "quadrupole_coupling_size_MHz": 23.3, "highest_NQR_line_MHz": 4.57}, "Sc2": {"Vzz_1e21_V_per_m2": -2.92, "asymmetry": 0.85, "isotope": "45Sc", "quadrupole_coupling_size_MHz": 15.6, "highest_NQR_line_MHz": 3.07}, "Ir": {"Vzz_1e21_V_per_m2": 11.6, "asymmetry": 0.05, "Vzz_axis": "along a", "isotope": "191Ir", "quadrupole_coupling_size_MHz": 229, "highest_NQR_line_MHz": 115}, "Pt": {"Vzz_1e21_V_per_m2": 16.0, "asymmetry": 0.17}, "Ga1": {"Vzz_1e21_V_per_m2": 5.0, "asymmetry": 0.52, "isotope": "69Ga", "quadrupole_coupling_size_MHz": 20.7, "highest_NQR_line_MHz": 10.8}, "Ga2": {"Vzz_1e21_V_per_m2": 3.29, "asymmetry": 0.76, "isotope": "69Ga", "quadrupole_coupling_size_MHz": 13.6, "highest_NQR_line_MHz": 7.43}}}, "structure": {"cell": {"a": 6.586, "b": 4.2, "c": 9.714}, "sites": [["Sc", "2a", 0, 0, 0], ["Sc", "2b", 0.5, 0, 0.167], ["Ir", "2a", 0, 0, 0.2878], ["Pt", "2b", 0.5, 0, 0.879], ["Ga", "4c", 0.1989, 0, 0.7133], ["Ga", "4c", 0.2985, 0, 0.4522]], "relaxed_in": "r²SCAN", "starting_structure": "a calculated one from the Open Quantum Materials Database"}, "ground_state": {"method": "r²SCAN", "program": "dft", "energy_above_hull_meV_per_atom": 12, "magnetic_order": "none"}, "notes_on_the_results": {"notes": ["By Löwdin's projections in the DFT code, Ir's d orbitals hold 8.13 electrons, and dxy + dx²−y² − (dxz + dyz)/2 − dz² is +0.05, with z along the axis of Vzz. These counts move charge from anions to cations, so they compare only between sites with like neighbours, and to about 0.03 electron. A positive imbalance makes Vzz more positive, but uneven p orbitals, which aren't counted, often outweigh it.", "The gradient at Pt is what is left of large parts that cancel.", "The gradient at Ir is less sure than the known error says.", "At Sc1, Sc2, Pt, Ga1 and Ga2, a coarser mesh of k-points may change the gradient by up to a quarter, or by 0.04 × 10²¹ V/m² where it is small.", "Where the asymmetry is near 1, Vzz's sign and axis say little."]}, "run_times": {"this_property": ["r²SCAN single point with electric field gradients (8 atoms, 3,240 k-points): 4.5 min on 4 vCPUs (Intel Xeon).", "r²SCAN single point with electric field gradients on a coarser k-mesh as a check (8 atoms, 1,350 k-points): 73 s on 4 vCPUs (Intel Xeon).", "r²SCAN single point (8 atoms, 750 k-points): 57 s on 4 vCPUs (AMD EPYC).", "Together these used 27 vCPU-minutes."]}}